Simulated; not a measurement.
{"formula": "LuBiO3", "space_group": "C2/c", "property": "surface energy and band edges", "of": {"face": "(2 0 -1)", "termination": "half a plane of Lu, with Bi at 0.57 Å beneath it as cut"}, "method": {"name": "r²SCAN on a slab", "program": "dft"}, "notes": ["The cut leaves half of one plane on each side, and a face that ends in a whole plane can have very different values.", "The cut breaks 8.1 Lu–O (2.18 to 2.29 Å) and 3.3 Bi–O (2.17 Å) bonds per nm², for the two new faces together.", "The slab is bare and stoichiometric. A learned potential (PET-OMat) chose its cut and starting positions, from which r²SCAN relaxed it, with its middle held.", "The values leave out spin–orbit coupling.", "The remaining notes are on the crystal's structure and ground state.", "With spin–orbit coupling a gap in r²SCAN is usually too narrow, so it needn't be nearer the real one than the gap without."], "caution": "Some of these results are doubtful; see the notes after them.", "structure": {"cell": {"a": 10.25, "b": 6.096, "c": 10.459, "beta": 108.45}, "sites": [["Lu", "4c", 0.25, 0.25, 0], ["Lu", "4e", 0, 0.2497, 0.25], ["Bi", "8f", 0.1362, 0.1689, 0.6347], ["O", "8f", 0.0774, 0.1713, 0.0792], ["O", "8f", 0.1489, 0.0356, 0.8274], ["O", "8f", 0.1673, 0.4593, 0.368]], "relaxed_in": "r²SCAN", "starting_structure": "a calculated one from the Alexandria database", "slab": {"atoms": 120, "thickness_A": 15.1, "surface_cell": {"a": 6.1, "b": 20.17, "gamma": 90.0}}}, "values": {"surface_energy_J_per_m2": null, "ionisation_energy_eV": null, "electron_affinity_eV": null}, "ground_state": {"method": "r²SCAN", "program": "dft", "energy_above_hull_meV_per_atom": 31, "magnetic_order": "none"}, "notes_on_the_results": {"notes": ["More than 3.5 Å below the face, neighbouring atoms move 0.7 Å against each other as the slab relaxes, so it may no longer be a piece of this crystal. So its figures are unreliable, and none is given as a value.", "The remaining notes are on the crystal's structure and ground state.", "The crystal's relaxation began in space group Cc with 20 atoms in the primitive cell, and ended within 0.03 Å of the higher symmetry of space group C2/c.", "Without spin–orbit coupling, a wide gap in r²SCAN of an oxide of Bi is typically within about 10% of the measured edge of absorption."], "on_the_method": {"known_error": "None applies, since it gives no value."}}, "run_times": {"this_property": ["The learned potential PET-OMat, first guess at the structure, which DFT may not use (20 atoms): 17 s on 4 vCPUs (AMD EPYC).", "The learned potential PET-OMat, screening and relaxations of candidate slabs, 3 runs (at most 128 atoms): from 4.6 min (1 face) to 13 min (16 faces) on 16 vCPUs, summing to 25 min.", "r²SCAN relaxation in a fixed cell, 8 runs (cell with vacuum): from 45 s (60 atoms, 6 k-points, 8 steps) to 3.4 min (100 atoms, 6 k-points, 7 steps) on 16 vCPUs, summing to 16 min.", "r²SCAN single point, 17 runs: from 11 s (60 atoms, 3 k-points, cell with vacuum) to 12 min (80 atoms, 54 k-points, cell with vacuum) on 16 vCPUs, summing to 34 min.", "r²SCAN single point, 3 runs (20 atoms): from 38 s (40 k-points) to 48 s (48 k-points) on 4 vCPUs (Intel Xeon), summing to 2.1 min.", "r²SCAN single point with band energies, 3 runs (100 atoms, 8 k-points, bands at 22 k-points, cell with vacuum): 2.5 to 7.3 min each on 16 vCPUs, summing to 15 min.", "r²SCAN single point with band energies, 2 runs (20 atoms, bands at 1 k-point): 16 s (18 k-points) and 19 s (24 k-points) on 4 vCPUs (Intel Xeon).", "HSE06 single point with band energies (20 atoms, 18 k-points, bands at 4 k-points): 20 s on 16 vCPUs (AMD EPYC).", "HSE06 single point, 3 runs (60 atoms, cell with vacuum): from 75 s (3 k-points) to 5.7 min (6 k-points) on 16 vCPUs, summing to 11 min.", "Together these used 27 vCPU-hours.", "These runs were for 6 cuts of its faces together."]}}